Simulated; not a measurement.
{"formula": "C14H8CdN4O4", "space_group": "P2_1/c", "property": "refractive index and optical absorption", "method": {"name": "r²SCAN+rVV10 by independent particles, moved to HSE06's gap, without excitons, local fields, phonons or spin–orbit coupling", "program": "dft", "known_error": "In our tests on 54 crystals with direct gaps over 1.2 eV, it missed the refractive index measured below the gap by 3% on average, while Abbe numbers were about a quarter too high, and absorption near the edge was often only half the measured."}, "notes": ["Local fields, which are strong in a molecule or a molecular ion, would lower the index most along its bonds, and can halve the birefringence, though they hardly changed a carbonate's.", "The remaining notes are on the crystal's structure and ground state.", "The gap in r²SCAN+rVV10 is typically 20 to 30% too narrow, by our tests."], "structure": {"cell": {"a": 4.69, "b": 13.343, "c": 10.116, "beta": 99.77}, "sites": [["Cd", "2a", 0, 0, 0], ["C", "4e", 0.0433, 0.1879, 0.6513], ["C", "4e", 0.0283, 0.7133, 0.3498], ["C", "4e", 0.2829, 0.2286, 0.0162], ["C", "4e", 0.3744, 0.0883, 0.5339], ["C", "4e", 0.4157, 0.072, 0.4028], ["C", "4e", 0.4371, 0.0315, 0.7788], ["C", "4e", 0.4593, 0.0162, 0.6328], ["O", "4e", 0.2245, 0.5093, 0.3168], ["O", "4e", 0.3665, 0.5815, 0.651], ["N", "4e", 0.1231, 0.1617, 0.0662], ["N", "4e", 0.2422, 0.1786, 0.5656], ["H", "4e", 0.0324, 0.6249, 0.7978], ["H", "4e", 0.1767, 0.6753, 0.2967], ["H", "4e", 0.3391, 0.1271, 0.3262], ["H", "4e", 0.4326, 0.2123, 0.9489]], "relaxed_in": "r²SCAN+rVV10", "starting_structure": "a measured one from the Crystallography Open Database"}, "values": {"refractive_index_at_long_wavelengths": 1.82, "electronic_permittivity": 3.3, "refractive_index_at_589_nm": 1.86, "refractive_index_at_589_nm_by_polarisation": {"at 38° from a": 1.68, "at 28° from c": 1.94, "along b": 1.97}, "birefringence_at_long_wavelengths": 0.251, "birefringence_at_589_nm": 0.285, "abbe_number": 23, "onset_of_direct_absorption_at_1_per_μm_eV": 4.55, "onset_above_band_gap_eV": 0.15, "onset_of_direct_absorption_at_10_per_μm_eV": 4.64, "direct_absorption_at_589_nm_per_μm": 0, "efficiency_of_an_ideal_solar_cell_0.5_μm_thick_by_direct_absorption_percent": 0.0}, "ground_state": {"method": "r²SCAN+rVV10", "program": "dft", "energy_above_hull_meV_per_atom": 215, "magnetic_order": "none"}, "notes_on_the_results": {"notes": ["Every transition is moved up by 0.88 eV, which makes the least direct gap 4.55 eV, as in HSE06. The band gap in HSE06 is 4.40 eV, and without phonons nothing is absorbed between the two.", "The transition across r²SCAN+rVV10's least direct gap, at Γ, is allowed: its Kane energy 2|p|²/m is 1.41 eV, as a mean over polarisations.", "Some polarisation reaches 1 per μm at 4.55 eV, and at 4.69 eV all of them do, a spread of 0.14 eV. The first polarisation lies along b and the last at 40° from c, 90° apart.", "Up to 12 eV, the mean ε₂, smoothed by 0.1 eV, has peaks of 3.6 at 4.8 eV, 3.7 at 5.3 eV, 3.4 at 7.1 eV and 1.5 at 8.7 eV.", "The onsets share the error of HSE06's gap. In our tests on crystals other than halides to which it gave 4 to 6 eV, HSE06 missed 14 measured band gaps by 0.4 eV on average, nearly always too narrow, and 28 edges of absorption by as much, either way."]}, "run_times": {"this_property": ["HSE06 single point with band energies (62 atoms, 8 k-points, bands at 4 k-points): 29 s on 16 vCPUs (AMD EPYC).", "r²SCAN+rVV10 single point with independent-particle optics (62 atoms, 36 k-points, 18-point k-mesh for the optics, 279 bands, k·p interpolation between the k-points): 52 s on 16 vCPUs (AMD EPYC).", "r²SCAN+rVV10 single point with independent-particle optics (62 atoms, 36 k-points, 1 k-point for the optics, 94 empty bands): 40 s on 16 vCPUs (AMD EPYC).", "Together these used 32 vCPU-minutes."]}}